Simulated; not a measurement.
{"material": "amorphous SiO₂/largely crystalline HfO₂ with an oxide layer of 75% Dy and 25% La", "family": "dipole layers between amorphous silica and largely crystalline hafnia", "design": {"dopant": "La", "codopant": "Dy", "share": 75}, "added_cations_1e14_per_cm2": {"Dy": 5.44, "La": 1.81}, "method": "Learned potentials made this structure. NEP89 quenched the two films, and PET-MAD relaxed them, and then, with every mass set to 25 u, melted the middle of the stack at 5000 K, held it at 3200 K for 4.5 ps, cooled it to 1400 K in 9 ps and then to 100 K, and relaxed it. r²SCAN in our DFT code at 500 eV (PAW, Γ point, dipole correction) then relaxed it for up to 12 steps, towards 0.12 eV/Å. Atoms tagged 0 stayed where the potentials put them, and those tagged 2 moved as one body. The undoped stacks' and crystalline oxides' values were calculated beforehand in our DFT code, with the same PAW files. A threshold shift is the vacuum step of a blank, which is the same stack with a layer of HfO₂, less this stack's. The learned potential is poor for open 4f shells, so it melted Y in place of Dy, and only the DFT relaxation tells the two apart. There Dy is trivalent, with its 4f electrons held in the core, so their levels are left out of the gap.", "check_against_measurements": "This method missed its check: for six elements, differences between mean shifts were 0.32 V off, where 0.25 was allowed and predicting no change gives 0.44. That supports a large change's direction, and not its size. The other quantities are unchecked. Measured with Dy alone, in other stacks: about −0.25 V from a 1 nm cap, of which an unknown share reached the interface (Van Elshocht et al., Journal of Vacuum Science and Technology B 27, 209, 2009).", "limits": "There is no silicon channel, gate metal or fixed charge, and the layer was put at the interface by hand. The potentials have no explicit long-range electrostatics. PET-MAD's energies favour large dipoles more than r²SCAN's do, so it probably exaggerates differences between layers. The slab's free faces can set its gap. The melt's height is fixed by an assumed volume for each oxide, which the added thickness mostly repeats.", "note": "This is one small glass. Its step scatters from glass to glass by 0.6 to 1.2 V, depending on the layer, so only the mean of many is a prediction. A state's shares are as our DFT code divides it among the atoms, and another division would give other shares.", "caution": "Some of these results are doubtful; see the notes after them.", "zero_of_the_shifts": "The blank only adds HfO₂ to HfO₂, which should shift nothing, yet its vacuum step lies 0.26 ± 0.05 V from that of the stack with no layer, for an unknown cause. So the zero of these shifts is unsure by about that much, and those from the blank were mostly more negative than the measured ones.", "threshold_shift_of_all_cells_V": {"mean": -0.403, "standard_error": 0.076, "cells": 128, "mean_from_the_stack_with_no_layer": -0.138}, "r2SCAN": {"vacuum_step_hafnia_less_silica_eV": -2.188, "slab_gap_eV": 3.98, "highest_filled_state_shares": {"O": 0.94, "Si": 0.02, "Hf": 0.0, "Dy": 0.01, "La": 0.02}, "lowest_empty_state_shares": {"O": 0.4, "Si": 0.0, "Hf": 0.6, "Dy": 0.0, "La": 0.0}, "threshold_shift_V": 0.486, "largest_force_left_eV_per_angstrom": 0.094, "dopants": {"Dy": {"effective_coordination_number": 4.57, "oxygen_bond_angstrom": 2.211, "share_of_its_oxygens_on_Si": 0.55, "share_of_its_oxygens_on_Hf": 0.36}, "La": {"effective_coordination_number": 4.7, "oxygen_bond_angstrom": 2.379, "share_of_its_oxygens_on_Si": 0.36, "share_of_its_oxygens_on_Hf": 0.55}}, "Si_O_Si_bridges": 42, "oxygens_on_one_Si": 12, "O_O_bonds": 0}, "structure_from_the_learned_potentials": {"cell_angstrom": [10.5, 10.5, 29.0], "elements": "O O O O O Si Si Si Si O Si Si O O O O O O O O Si Si O O Si Si O O O O Si O O Si Si O O Si O O Si Si Si Si O Si O O O O O O Si Si O O O Si O O O O O Si O O O O O Si O O Hf O Hf Hf Hf Hf O O O O O O O O O O O Hf O O O O O O O O O O O O O O Hf Hf Hf O O O O O Hf Hf Hf O O O O O Hf Hf Hf Hf Hf Hf O Hf O Hf Hf O O O O O Hf Hf O O Hf O O O O Dy La Dy O O Dy Dy O O La O Dy O O O O Dy O O", "tags": "01101001111001001110010101100011110000111111101110000111000000000011100122111121112121122122212112121221121221212121121212212222112211112122211211111111111111111111", "positions_angstrom": [[1.5, 6.109, 8.478], [0.372, 6.028, 12.579], [6.556, 0.798, 10.314], [9.453, 1.032, 5.152], [3.882, 4.705, 14.624], [4.208, 8.184, 6.157], [9.647, 2.476, 5.946], [7.324, 7.403, 10.916], [10.057, 7.288, 11.872], [3.52, 7.912, 12.23], [8.032, 4.978, 9.274], [3.072, 6.487, 8.345], [7.533, 4.379, 7.848], [8.958, 4.657, 13.982], [8.498, 3.562, 5.533], [2.8, 2.696, 7.471], [2.032, 1.523, 9.634], [1.412, 1.214, 12.468], [5.818, 7.159, 11.431], [9.347, 2.106, 7.51], [7.524, 4.675, 6.261], [10.348, 4.592, 13.115], [7.769, 8.031, 7.59], [3.661, 2.66, 12.875], [6.704, 9.218, 7.62], [0.007, 6.571, 8.821], [8.468, 6.813, 11.915], [3.265, 4.152, 5.386], [8.193, 6.123, 5.877], [9.105, 8.671, 5.35], [2.721, 1.43, 13.306], [0.953, 3.407, 16.493], [9.163, 0.491, 9.677], [4.271, 9.333, 12.571], [9.963, 10.041, 5.663], [0.976, 9.902, 5.143], [5.645, 8.907, 6.435], [2.952, 1.328, 8.335], [3.404, 10.424, 13.533], [9.966, 2.075, 14.716], [4.434, 4.111, 13.227], [4.245, 6.697, 11.375], [7.95, 0.136, 10.84], [0.883, 2.702, 15.056], [7.425, 6.476, 9.583], [2.338, 2.895, 5.914], [8.528, 1.055, 12.013], [3.663, 6.66, 9.862], [4.048, 5.247, 12.069], [3.351, 7.867, 7.51], [0.69, 3.065, 5.782], [9.98, 10.101, 7.285], [4.397, 5.188, 6.024], [5.255, 10.468, 9.775], [5.831, 9.152, 9.001], [5.994, 3.771, 13.224], [5.934, 4.643, 5.821], [2.359, 10.478, 5.758], [3.961, 5.355, 7.593], [3.424, 9.337, 5.337], [2.252, 0.192, 7.391], [2.692, 1.472, 5.164], [4.458, 0.77, 8.599], [8.807, 7.499, 6.483], [10.143, 7.243, 7.346], [4.354, 6.725, 5.41], [10.451, 7.424, 10.243], [9.642, 5.228, 9.071], [7.684, 3.928, 10.404], [9.003, 0.622, 8.067], [7.481, 0.161, 7.637], [10.272, 8.517, 12.858], [4.009, 4.998, 23.428], [5.159, 3.247, 23.852], [8.238, 8.511, 19.724], [5.882, 3.244, 18.217], [0.276, 6.758, 18.325], [0.392, 10.236, 18.444], [10.409, 3.256, 23.857], [1.642, 6.791, 20.164], [4.666, 4.934, 17.989], [1.808, 8.583, 18.074], [2.717, 3.254, 23.803], [9.765, 4.876, 18.157], [5.48, 4.998, 22.039], [1.567, 10.169, 20.205], [9.415, 6.729, 19.888], [5.479, 8.5, 22.036], [10.406, 10.255, 23.851], [5.648, 10.319, 18.429], [7.964, 10.254, 23.802], [8.006, 8.503, 21.845], [5.48, 1.501, 22.034], [4.819, 9.594, 16.682], [2.714, 10.251, 23.799], [7.113, 3.213, 16.516], [1.72, 3.35, 20.091], [2.758, 1.506, 21.844], [4.186, 7.003, 19.38], [2.757, 8.505, 21.839], [1.794, 1.428, 18.29], [5.156, 10.25, 23.849], [5.154, 6.748, 23.851], [6.853, 10.235, 20.219], [5.929, 6.584, 18.281], [1.345, 10.256, 22.326], [3.18, 1.621, 19.704], [8.008, 5.002, 21.847], [10.405, 6.752, 23.852], [4.219, 3.356, 19.873], [7.963, 6.756, 23.802], [9.677, 8.534, 18.194], [6.598, 3.25, 22.327], [8.334, 1.465, 19.77], [1.348, 3.256, 22.328], [6.768, 8.537, 18.232], [6.88, 6.74, 20.156], [8.009, 1.506, 21.846], [9.396, 10.252, 19.947], [7.966, 3.254, 23.804], [3.172, 5.091, 19.602], [4.007, 8.499, 23.425], [9.257, 8.503, 23.43], [8.454, 4.923, 19.827], [6.594, 6.75, 22.327], [9.26, 5.002, 23.431], [2.713, 6.755, 23.795], [4.012, 1.5, 23.427], [1.091, 4.044, 14.069], [0.498, 3.187, 18.47], [6.596, 10.251, 22.326], [0.229, 8.505, 22.04], [4.1, 10.154, 19.697], [6.927, 3.175, 20.04], [8.229, 9.446, 15.401], [1.874, 5.291, 18.083], [9.261, 1.505, 23.431], [2.848, 8.502, 19.785], [0.23, 1.509, 22.04], [2.758, 5.0, 21.842], [1.343, 6.754, 22.324], [7.219, 5.042, 18.274], [7.126, 1.189, 18.142], [0.229, 5.004, 22.038], [2.063, 8.073, 15.208], [8.24, 5.072, 16.142], [8.487, 1.13, 16.067], [7.83, 3.23, 12.357], [4.43, 10.084, 11.115], [5.553, 9.077, 13.483], [0.308, 1.775, 10.86], [6.322, 8.552, 15.38], [0.479, 10.228, 16.346], [9.509, 3.173, 20.017], [2.252, 5.747, 15.626], [4.613, 1.618, 18.119], [10.292, 8.508, 15.061], [9.734, 1.535, 18.109], [7.757, 9.015, 10.87], [6.6, 6.587, 16.29], [2.195, 1.689, 14.884], [2.678, 9.925, 15.927], [10.092, 3.565, 11.905], [10.309, 6.599, 16.276]]}, "structure_after_r2SCAN": {"cell_angstrom": [10.5, 10.5, 29.0], "elements": "O O O O O Si Si Si Si O Si Si O O O O O O O O Si Si O O Si Si O O O O Si O O Si Si O O Si O O Si Si Si Si O Si O O O O O O Si Si O O O Si O O O O O Si O O O O O Si O O Hf O Hf Hf Hf Hf O O O O O O O O O O O Hf O O O O O O O O O O O O O O Hf Hf Hf O O O O O Hf Hf Hf O O O O O Hf Hf Hf Hf Hf Hf O Hf O Hf Hf O O O O O Hf Hf O O Hf O O O O Dy La Dy O O Dy Dy O O La O Dy O O O O Dy O O", "tags": "01101001111001001110010101100011110000111111101110000111000000000011100122111121112121122122212112121221121221212121121212212222112211112122211211111111111111111111", "positions_angstrom": [[1.5, 6.109, 8.478], [0.51, 5.992, 12.335], [6.554, 0.755, 10.332], [9.453, 1.032, 5.152], [4.058, 4.484, 14.52], [4.208, 8.184, 6.157], [9.647, 2.476, 5.946], [7.404, 7.354, 10.888], [10.139, 7.276, 11.755], [3.676, 7.81, 12.258], [8.09, 4.941, 9.255], [3.072, 6.487, 8.345], [7.533, 4.379, 7.848], [9.203, 4.571, 13.748], [8.498, 3.562, 5.533], [2.8, 2.696, 7.471], [2.054, 1.51, 9.631], [1.673, 0.996, 12.36], [5.905, 7.042, 11.368], [9.347, 2.106, 7.51], [7.524, 4.675, 6.261], [10.553, 4.52, 12.824], [7.769, 8.031, 7.59], [3.924, 2.519, 12.663], [6.704, 9.218, 7.62], [0.006, 6.547, 8.778], [8.551, 6.813, 11.918], [3.265, 4.152, 5.386], [8.193, 6.123, 5.877], [9.105, 8.671, 5.35], [2.982, 1.32, 13.155], [1.003, 3.386, 16.138], [9.148, 0.458, 9.673], [4.444, 9.243, 12.479], [9.963, 10.041, 5.663], [0.976, 9.902, 5.143], [5.645, 8.907, 6.435], [2.952, 1.328, 8.335], [3.67, 10.34, 13.504], [10.242, 1.971, 14.262], [4.614, 3.984, 13.093], [4.335, 6.606, 11.33], [7.946, 0.076, 10.83], [1.104, 2.652, 14.717], [7.537, 6.456, 9.552], [2.338, 2.895, 5.914], [8.539, 0.94, 12.039], [3.677, 6.641, 9.858], [4.153, 5.142, 11.993], [3.351, 7.867, 7.51], [0.69, 3.065, 5.782], [9.98, 10.101, 7.285], [4.397, 5.188, 6.024], [5.256, 10.449, 9.743], [5.834, 9.133, 8.99], [6.183, 3.735, 13.111], [5.934, 4.643, 5.821], [2.359, 10.478, 5.758], [3.961, 5.355, 7.593], [3.424, 9.337, 5.337], [2.252, 0.192, 7.391], [2.692, 1.472, 5.164], [4.458, 0.77, 8.599], [8.807, 7.499, 6.483], [10.143, 7.243, 7.346], [4.354, 6.725, 5.41], [10.422, 7.465, 10.139], [9.692, 5.177, 9.035], [7.73, 3.905, 10.389], [9.003, 0.622, 8.067], [7.481, 0.161, 7.637], [10.438, 8.506, 12.707], [4.358, 4.948, 23.078], [5.508, 3.197, 23.502], [8.553, 8.467, 19.374], [6.199, 3.184, 17.857], [0.585, 6.708, 18.037], [0.684, 10.207, 18.137], [10.758, 3.207, 23.506], [1.959, 6.746, 19.812], [4.981, 4.876, 17.686], [2.116, 8.569, 17.747], [3.066, 3.205, 23.453], [10.072, 4.845, 17.869], [5.829, 4.948, 21.689], [1.902, 10.145, 19.864], [9.73, 6.693, 19.574], [5.828, 8.45, 21.686], [10.755, 10.206, 23.501], [5.958, 10.266, 18.097], [8.313, 10.204, 23.452], [8.355, 8.454, 21.495], [5.83, 1.452, 21.684], [5.089, 9.484, 16.409], [3.064, 10.202, 23.449], [7.422, 3.175, 16.185], [2.05, 3.308, 19.742], [3.108, 1.457, 21.494], [4.489, 6.961, 19.026], [3.106, 8.456, 21.489], [2.095, 1.392, 17.931], [5.506, 10.201, 23.499], [5.503, 6.699, 23.501], [7.177, 10.188, 19.872], [6.234, 6.528, 17.959], [1.694, 10.207, 21.976], [3.491, 1.565, 19.346], [8.357, 4.953, 21.497], [10.754, 6.703, 23.502], [4.537, 3.288, 19.54], [8.312, 6.707, 23.452], [9.992, 8.48, 17.86], [6.947, 3.201, 21.977], [8.638, 1.423, 19.421], [1.697, 3.207, 21.978], [7.082, 8.479, 17.896], [7.202, 6.687, 19.818], [8.358, 1.456, 21.496], [9.707, 10.205, 19.618], [8.316, 3.204, 23.454], [3.489, 5.022, 19.238], [4.356, 8.45, 23.075], [9.607, 8.454, 23.08], [8.761, 4.873, 19.49], [6.943, 6.7, 21.977], [9.61, 4.953, 23.081], [3.062, 6.706, 23.445], [4.362, 1.45, 23.077], [1.34, 3.978, 13.717], [0.785, 3.138, 18.145], [6.945, 10.202, 21.976], [0.578, 8.456, 21.69], [4.423, 10.101, 19.366], [7.252, 3.124, 19.695], [8.476, 9.45, 15.178], [2.17, 5.223, 17.728], [9.61, 1.456, 23.081], [3.175, 8.458, 19.438], [0.58, 1.459, 21.69], [3.107, 4.95, 21.492], [1.692, 6.704, 21.974], [7.522, 4.988, 17.944], [7.418, 1.148, 17.798], [0.578, 4.955, 21.688], [2.282, 8.05, 14.969], [8.572, 5.062, 15.862], [8.779, 1.131, 15.712], [8.0, 3.14, 12.284], [4.397, 10.01, 11.038], [5.835, 9.058, 13.228], [0.391, 1.553, 10.876], [6.615, 8.499, 15.117], [0.731, 10.226, 16.064], [9.831, 3.125, 19.698], [2.423, 5.722, 15.263], [4.912, 1.558, 17.772], [10.523, 8.494, 14.878], [10.024, 1.499, 17.801], [7.786, 8.964, 10.818], [6.904, 6.53, 15.98], [2.452, 1.689, 14.7], [2.935, 9.885, 15.712], [10.257, 3.473, 11.649], [10.541, 6.54, 15.983]]}, "notes_on_the_results": {"known_limit": "Where our DFT code holds a lanthanide's 4f shell in the core, it uses pslibrary's PAW files with an added f projector. That projector was set by agreement with VASP, so a repeat in VASP isn't wholly independent. "}, "run_times": ["melt and quench of 2 cells with the learned potential PET-MAD, 64 runs (164 atoms): 2,496 to 7,906 s each on 4 vCPUs (AMD EPYC, Intel Xeon).", "r²SCAN relaxation in our DFT code, 128 runs (164 atoms): 144 to 1,318 s each on 16 vCPUs (AMD EPYC, Intel Xeon).", "HSE06 single point in our DFT code, 4 runs (164 atoms): 440 to 667 s each on 16 vCPUs (AMD EPYC)."]}